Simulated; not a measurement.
{"property": "hyperfine couplings of a paramagnetic defect, as ESR and ENDOR would see them", "host": "α-Al₂O₃", "formula": "Al2O3", "defect": "C on a site of O next to Y on a site of Al", "symbol": "C_O–Y_Al", "charge": -1, "spin_S": "1/2", "method": "Every coupling is calculated by DFT, and not measured, in the plane-wave PAW program VASP 6.6.1 (a patched build), with the tensors as in Szász, Hornos, Marsman and Gali (Phys. Rev. B 88, 075202). Each is under its method's name: the screened hybrid HSE06; DD-PBE0, an unscreened hybrid with a share of 1/ε∞ = 0.322 of exact exchange (with ε∞ from r²SCAN in our DFT code); the meta-GGA r²SCAN; or the GGA PBEsol. With less exact exchange a trapped carrier tends to spread further. The cell has 190 sites, on r²SCAN's lattice from our DFT code, with the Γ point alone, a cutoff of 400 eV and the PAW files Al_GW, C, O and Y_sv. The starting structure and the spin came from an earlier search over sites, shapes and spins, in r²SCAN and HSE06 in our DFT code. HSE06 relaxed it at that spin, aiming at forces under 0.05 eV/Å. Each method was then made self-consistent at that one structure and spin, from HSE06's orbitals. The contact term includes VASP's perturbative term for the core's polarisation at C and O, which VASP finds with a GGA's potential in every method. It leaves out the frozen core's polarisation at Al and Y. The calculation is scalar-relativistic, with no spin–orbit coupling, and so has no g shift and no orbital term. It has no vibrations either. Nuclear spins, moments and abundances are from EasySpin's table, after Stone (IAEA INDC(NDS)-0658 and 0650).", "lab_check": "For nuclei other than transition-metal guests' own, the method passed its check against 73 measured couplings of 45 centres: HSE06's median error in a coupling's size was 7%, with 65 within 30%. DD-PBE0's was 7%, r²SCAN's 10% and PBEsol's 19%. HSE06's median error in 16 measured quadrupole couplings' sizes was 8%, and 58 of 71 centres had the point group of their source's model. Signs weren't checked, and many of the measured values were read from abstracts or from others' tables. Another 8 measured centres have no finished calculation.", "known_error": "In tests in HSE06 on a few centres, the largest coupling of the atom with the most spin changed by up to 7% in a cell twice as large (5 centres, in SiC, AlN, Si₃N₄ and HfO₂), by up to 3% with a higher cutoff and finer grids (9 centres), and by under 1% when relaxed further (10). In the first two of those tests, weaker couplings changed by up to 11% and 6%. All of those were at the Γ point. For five more centres in smaller cells of InGaZnO₄, In₂O₃ and ZnO, three of them at a mean-value point, the higher cutoff and finer grids changed none by over 4%. In narrower gaps the spin reaches further, and the errors are larger: for Se⁺ in Si, in PBEsol, 512 sites on a mesh changed the nearest Si's coupling by about 20%, and a weaker one by over a factor of two. Each PAW file was tested on a few small radicals or free ions, against all-electron X2C in PySCF in the same functional, with the coupling's operator by our own code. Each isotope below has VASP's error in a for the worst test with s-like spin, and for the worst with pure p or d spin, whose a comes from polarisation alone, where there was such a test. Those errors are percentages of the all-electron HSE06 value, and a positive one lies on the side away from zero. With p or d spin, much of r²SCAN's and PBEsol's difference from HSE06 in a is this error in the core's treatment, so b and the atoms' spins compare the functionals more fairly. The field gradients weren't tested in that way. Quadrupole couplings of B, Zn, Ga, Ge and In may be somewhat off. Searching 61 defects again, with three times the random moves, found a lower state at 7 of their 183 stable charges (4%).", "definitions": "Couplings are for H = S·A·I, with the state's whole spin S, and include the sign of the isotope's magnetic moment. The isotropic part a is the contact term. The axial part b is half of the dipolar principal value of largest size, so an axial tensor has a + 2b along its axis and a − b across it. At g = 2, 28.0 MHz splits a line by 1 mT. Vzz is the electric field gradient's principal value of largest size, and η is |Vxx − Vyy|/|Vzz|. In the methods other than HSE06, b and Vzz are from the principal values whose axes lie nearest to HSE06's. An atom's spin is the net spin, in electrons, of all the space that is nearer to it than to any other atom, so a vacancy's is shared among its neighbours. The parts by angular momentum are those within its PAW sphere, which misses much of a diffuse orbital and can take in some of a neighbour's. Places are in Å from the defect's middle. They and the axes are in the Cartesian frame of the primitive cell below. A small v is a vacancy.", "notes": ["The quadrupole coupling of Al may be somewhat too small, through its PAW file."], "structure_in_HSE06": {"in_words": "One C lies on a 4-fold site of O, with 3 Al at 1.89 to 1.96 Å and 1 Y at 2.20 Å. One Y lies on a 6-fold site of Al, with 5 O at 2.07 to 2.29 Å and 1 C at 2.20 Å. Those two atoms are 2.20 Å apart.", "atoms_as_element_x_y_z_spin": ["C -0.36 0.66 -0.81 0.76", "Y 0.36 -0.66 0.81 0.07", "Al -2.10 0.66 -1.52 0.01", "Al 0.37 2.14 0.16 0.01", "Al 0.28 -0.75 -2.02 0.01", "O 1.24 1.04 1.59 0.00", "O -1.61 -0.86 1.53 0.01", "O 1.41 -2.35 1.52 0.01", "O 1.95 -0.85 -0.77 0.00", "O -0.49 -2.10 -0.76 0.01"]}, "spin_on_all_atoms_by_element": {"HSE06": {"Al": 0.03, "C": 0.76, "O": 0.14, "Y": 0.07}, "DD-PBE0": {"Al": 0.03, "C": 0.76, "O": 0.14, "Y": 0.07}, "r²SCAN": {"Al": 0.02, "C": 0.76, "O": 0.15, "Y": 0.07}, "PBEsol": {"Al": 0.04, "C": 0.72, "O": 0.17, "Y": 0.07}}, "isotopes": {"¹³C": {"I": "1/2", "γ/2π_MHz/T": 10.708, "natural_abundance_percent": 1.07, "tests_on_radicals": {"with s-like spin": {"all_electron_a_in_HSE06_MHz": 288, "VASP's_error_percent": {"HSE06": 1, "r²SCAN": 9, "PBEsol": 5}}, "with pure p spin": {"all_electron_a_in_HSE06_MHz": 83.2, "VASP's_error_percent": {"HSE06": 5, "r²SCAN": 40, "PBEsol": 19}}, "VASP's_error_in_b_in_HSE06_percent": 3}}, "⁸⁹Y": {"I": "1/2", "γ/2π_MHz/T": -2.095, "natural_abundance_percent": 100.0, "tests_on_radicals": {"with pure d spin": "none", "with s-like spin": {"all_electron_a_in_HSE06_MHz": -782, "VASP's_error_percent": {"HSE06": 3, "r²SCAN": 4, "PBEsol": 3}}, "VASP's_error_in_b_in_HSE06_percent": 8}}, "²⁷Al": {"I": "5/2", "γ/2π_MHz/T": 11.103, "Q_barn": 0.1466, "natural_abundance_percent": 100.0, "tests_on_radicals": {"with s-like spin": {"all_electron_a_in_HSE06_MHz": 640, "VASP's_error_percent": {"HSE06": -1, "r²SCAN": -5, "PBEsol": 0}}, "with pure p spin": {"all_electron_a_in_HSE06_MHz": -118, "VASP's_error_percent": {"HSE06": 4, "r²SCAN": 11, "PBEsol": -4}}, "VASP's_error_in_b_in_HSE06_percent": 0}}, "¹⁷O": {"I": "5/2", "γ/2π_MHz/T": -5.774, "Q_barn": -0.0256, "natural_abundance_percent": 0.038, "tests_on_radicals": {"with s-like spin": {"all_electron_a_in_HSE06_MHz": -275, "VASP's_error_percent": {"HSE06": 3, "r²SCAN": 15, "PBEsol": 6}}, "with pure p spin": {"all_electron_a_in_HSE06_MHz": -58.8, "VASP's_error_percent": {"HSE06": 5, "r²SCAN": 69, "PBEsol": 19}}, "VASP's_error_in_b_in_HSE06_percent": 2}}}, "about_the_shells": "No symmetry was imposed on the runs. The approximate point group has those of the crystal's operations that keep the nearby atoms within 0.07 Å (0.2 Å in a flexible network, if its bonds match), and the main spins and their couplings within 15%, in HSE06 or on a mesh if one was run. Spins and tensors are averaged over it, since the supercell and its k-point often have less symmetry than the defect. Where they split like nuclei by more than that, the group found is too low. A shell is the nuclei of one element that lie about as far from the defect's middle and whose principal values match within about 5% of the largest, by symmetry or by chance. Its values are their mean, and its place, neighbours and axis are those of one of them. Only the defect's own atoms, those with the most spin and the most strongly coupled are given, and none that lies nearly as close to the defect's image in the next cell. The values are for one frozen structure, whose spin can be gathered on fewer atoms than ESR finds. A real centre that hops or tunnels between like distortions shows their average, and one on another of the host's sites may differ.", "approximate_point_group": "C1", "shells": [{"nucleus": "¹³C", "count": 1, "role": "the defect's own and the one with the most spin in HSE06", "place_Å": "-0.36 0.66 -0.81", "neighbours": "3 Al at 1.89 to 1.96 Å and 1 Y at 2.20 Å", "spin_on_each_atom": {"HSE06": 0.756, "DD-PBE0": 0.763, "r²SCAN": 0.758, "PBEsol": 0.72}, "spin_in_its_sphere_in_HSE06": {"s": 0.019, "p": 0.371}, "isotropic_a_MHz": {"HSE06": 43.2, "DD-PBE0": 44.7, "r²SCAN": 96.0, "PBEsol": 42.2}, "core's_part_of_a_in_HSE06_MHz": -74.0, "axial_b_MHz": {"HSE06": 66.0, "DD-PBE0": 66.1, "r²SCAN": 67.4, "PBEsol": 62.8}, "principal_values_in_HSE06_MHz": [175, -23.0, -22.5], "axis_of_b_in_HSE06": "-0.23 -0.54 0.81"}, {"nucleus": "⁸⁹Y", "count": 1, "role": "the defect's own", "place_Å": "0.36 -0.66 0.81", "from_the_nearest_atom_with_the_most_spin_Å": 2.2, "neighbours": "5 O at 2.07 to 2.29 Å and 1 C at 2.20 Å", "spin_on_each_atom": {"HSE06": 0.071, "DD-PBE0": 0.07, "r²SCAN": 0.07, "PBEsol": 0.071}, "spin_in_its_sphere_in_HSE06": {"s": 0.017, "p": 0.067, "d": 0.071, "f": 0.014}, "isotropic_a_MHz": {"HSE06": -93.0, "DD-PBE0": -94.2, "r²SCAN": -92.7, "PBEsol": -87.9}, "axial_b_MHz": {"HSE06": -10.9, "DD-PBE0": -10.9, "r²SCAN": -11.5, "PBEsol": -11.4}, "principal_values_in_HSE06_MHz": [-115, -82.2, -82.0], "axis_of_b_in_HSE06": "-0.48 0.67 -0.57"}, {"nucleus": "²⁷Al", "count": 1, "place_Å": "-2.10 0.66 -1.52", "from_the_nearest_atom_with_the_most_spin_Å": 1.89, "neighbours": "5 O at 1.88 to 2.07 Å and 1 C at 1.89 Å", "spin_on_each_atom": {"HSE06": 0.009, "DD-PBE0": 0.009, "r²SCAN": 0.006, "PBEsol": 0.011}, "spin_in_its_sphere_in_HSE06": {"s": -0.005, "p": -0.002, "d": 0.005}, "isotropic_a_MHz": {"HSE06": -44.1, "DD-PBE0": -45.4, "r²SCAN": -46.7, "PBEsol": -39.5}, "axial_b_MHz": {"HSE06": 1.15, "DD-PBE0": 1.17, "r²SCAN": 1.2, "PBEsol": 1.19}, "principal_values_in_HSE06_MHz": [-45.7, -44.7, -41.8], "axis_of_b_in_HSE06": "0.76 0.44 -0.48", "quadrupole_coupling_eQVzz/h_MHz": {"HSE06": -16.7, "DD-PBE0": -17.0, "r²SCAN": -16.4, "PBEsol": -15.8}, "η_in_HSE06": 0.19}, {"nucleus": "²⁷Al", "count": 1, "place_Å": "0.37 2.14 0.16", "from_the_nearest_atom_with_the_most_spin_Å": 1.91, "neighbours": "5 O at 1.85 to 2.04 Å and 1 C at 1.91 Å", "spin_on_each_atom": {"HSE06": 0.011, "DD-PBE0": 0.011, "r²SCAN": 0.008, "PBEsol": 0.012}, "spin_in_its_sphere_in_HSE06": {"s": -0.004, "p": -0.001, "d": 0.005}, "isotropic_a_MHz": {"HSE06": -37.8, "DD-PBE0": -38.9, "r²SCAN": -42.6, "PBEsol": -34.3}, "axial_b_MHz": {"HSE06": 2.59, "DD-PBE0": 2.64, "r²SCAN": 2.45, "PBEsol": 2.34}, "principal_values_in_HSE06_MHz": [-40.6, -40.2, -32.7], "axis_of_b_in_HSE06": "0.15 0.14 0.98", "quadrupole_coupling_eQVzz/h_MHz": {"HSE06": -14.5, "DD-PBE0": -14.7, "r²SCAN": -14.3, "PBEsol": -13.8}, "η_in_HSE06": 0.35}, {"nucleus": "¹⁷O", "count": 1, "place_Å": "-1.36 1.94 -2.92", "from_the_nearest_atom_with_the_most_spin_Å": 2.66, "neighbours": "4 Al at 1.85 to 2.04 Å", "spin_on_each_atom": {"HSE06": 0.037, "DD-PBE0": 0.036, "r²SCAN": 0.04, "PBEsol": 0.044}, "spin_in_its_sphere_in_HSE06": {"s": 0.002, "p": 0.026}, "isotropic_a_MHz": {"HSE06": -20.7, "DD-PBE0": -21.2, "r²SCAN": -22.8, "PBEsol": -19.3}, "core's_part_of_a_in_HSE06_MHz": 4.39, "axial_b_MHz": {"HSE06": -5.88, "DD-PBE0": -5.74, "r²SCAN": -6.4, "PBEsol": -6.78}, "principal_values_in_HSE06_MHz": [-32.5, -14.9, -14.8], "axis_of_b_in_HSE06": "0.48 -0.45 0.76", "quadrupole_coupling_eQVzz/h_MHz": {"HSE06": 2.92, "DD-PBE0": 2.95, "r²SCAN": 2.78, "PBEsol": 2.61}, "η_in_HSE06": 0.47}, {"nucleus": "¹⁷O", "count": 1, "place_Å": "1.29 0.63 -2.89", "from_the_nearest_atom_with_the_most_spin_Å": 2.65, "neighbours": "4 Al at 1.85 to 1.96 Å", "spin_on_each_atom": {"HSE06": 0.029, "DD-PBE0": 0.029, "r²SCAN": 0.03, "PBEsol": 0.033}, "spin_in_its_sphere_in_HSE06": {"s": 0.003, "p": 0.019}, "isotropic_a_MHz": {"HSE06": -23.8, "DD-PBE0": -24.2, "r²SCAN": -25.2, "PBEsol": -22.2}, "core's_part_of_a_in_HSE06_MHz": 2.92, "axial_b_MHz": {"HSE06": -4.28, "DD-PBE0": -4.21, "r²SCAN": -4.57, "PBEsol": -4.64}, "principal_values_in_HSE06_MHz": [-32.4, -19.6, -19.5], "axis_of_b_in_HSE06": "-0.66 0.14 0.74", "quadrupole_coupling_eQVzz/h_MHz": {"HSE06": 2.11, "DD-PBE0": 2.11, "r²SCAN": 2.01, "PBEsol": 1.96}, "η_in_HSE06": 0.48}, {"nucleus": "²⁷Al", "count": 1, "place_Å": "0.28 -0.75 -2.02", "from_the_nearest_atom_with_the_most_spin_Å": 1.96, "neighbours": "5 O at 1.88 to 2.09 Å and 1 C at 1.96 Å", "spin_on_each_atom": {"HSE06": 0.006, "DD-PBE0": 0.006, "r²SCAN": 0.004, "PBEsol": 0.007}, "spin_in_its_sphere_in_HSE06": {"s": -0.002, "p": -0.001, "d": 0.003}, "isotropic_a_MHz": {"HSE06": -21.5, "DD-PBE0": -22.5, "r²SCAN": -24.8, "PBEsol": -18.9}, "axial_b_MHz": {"HSE06": 2.28, "DD-PBE0": 2.29, "r²SCAN": 2.12, "PBEsol": 2.16}, "principal_values_in_HSE06_MHz": [-24.2, -23.5, -17.0], "axis_of_b_in_HSE06": "-0.26 0.96 0.11", "quadrupole_coupling_eQVzz/h_MHz": {"HSE06": -14.0, "DD-PBE0": -14.2, "r²SCAN": -13.7, "PBEsol": -13.4}, "η_in_HSE06": 0.1}, {"nucleus": "¹⁷O", "count": 1, "place_Å": "1.41 -2.35 1.52", "from_the_nearest_atom_with_the_most_spin_Å": 4.2, "neighbours": "3 Al at 1.81 to 1.95 Å and 1 Y at 2.12 Å", "spin_on_each_atom": {"HSE06": 0.015, "DD-PBE0": 0.014, "r²SCAN": 0.017, "PBEsol": 0.021}, "spin_in_its_sphere_in_HSE06": {"s": 0.001, "p": 0.012}, "isotropic_a_MHz": {"HSE06": -9.95, "DD-PBE0": -9.99, "r²SCAN": -11.0, "PBEsol": -9.89}, "core's_part_of_a_in_HSE06_MHz": 2.08, "axial_b_MHz": {"HSE06": -2.75, "DD-PBE0": -2.6, "r²SCAN": -3.15, "PBEsol": -3.56}, "principal_values_in_HSE06_MHz": [-15.5, -7.23, -7.16], "axis_of_b_in_HSE06": "-0.48 0.87 -0.06", "quadrupole_coupling_eQVzz/h_MHz": {"HSE06": 3.13, "DD-PBE0": 3.16, "r²SCAN": 3.09, "PBEsol": 2.93}, "η_in_HSE06": 0.71}], "agreement_between_methods": {"about": "Each is against HSE06. The overlap is 1 − Σ|s − s′|/Σ(|s| + |s′|) over all atoms, and is 1 where their spins are the same. The counts and the mean are over the shells above that have a principal value of 5 MHz or more in HSE06, and the mean is of the changes' sizes, in the principal value whose axis lies nearest to that of HSE06's largest.", "DD-PBE0": {"overlap_of_the_atoms'_spins": 0.99, "shells_with_the_same_sign_of_a": "8 of 8", "same_strongest_shell": true, "mean_change_in_the_largest_principal_value_percent": 2}, "r²SCAN": {"overlap_of_the_atoms'_spins": 0.99, "shells_with_the_same_sign_of_a": "8 of 8", "same_strongest_shell": true, "mean_change_in_the_largest_principal_value_percent": 11}, "PBEsol": {"overlap_of_the_atoms'_spins": 0.97, "shells_with_the_same_sign_of_a": "8 of 8", "same_strongest_shell": true, "mean_change_in_the_largest_principal_value_percent": 7}}, "host_crystal": {"space_group": "R-3c", "primitive_cell_Å": ["-4.7596 0.0000 0.0000", "2.3798 -4.1219 0.0000", "-2.3798 1.3740 4.3321"], "supercell_matrix": [[-2, -3, -1], [0, 2, -1], [3, 0, -1]], "nearest_image_Å": 12.7}, "run_times": ["a rough start in PBEsol or PBEsol+U, an HSE06 relaxation, and the couplings in HSE06 and then in the three other methods, in VASP (190 atoms): 5,315 s on 16 vCPUs (AMD EPYC)."]}